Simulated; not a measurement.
{"formula": "Tl5Te3", "space_group": "I4/mcm", "property": "relaxed structure and formation energy", "method": {"name": "r²SCAN+rVV10", "program": "our DFT code", "known_error": "On compounds with a large volume per atom in our tests, it missed measured formation enthalpies by 0.06 eV per atom and volumes by 1.7% on average. Its competing phases and elements may have used one too. Put on one zero, their energies agreed within 0.13 meV per atom in nine of ten, but about one magnetic run in fifty ended in another state."}, "notes": ["A learned potential took the relaxation's first steps, and DFT finished it. No distortion of lower symmetry was looked for, except any that an order of spins or orbitals brings, so the crystal may be unstable against one.", "The values with spin–orbit coupling rest on a further run, with no atom moved. All the others leave it out. In our tests on six compounds, our DFT code and VASP differed by 0.01 eV per atom on average in the coupling's effect on the formation energy.", "The hull is built from a list of measured and predicted phases of these elements, in the same method. Most of those were relaxed by a learned potential and then loosely by DFT, which in a few left the potential's cell as it was.", "Without spin–orbit coupling, which lowers free atoms of Tl, Pb, Bi and Po, the cohesive energy is too high.", "The states at the Fermi level are averaged over about 0.1 eV.", "A label such as Tl1 counts that element's sites, in the structure's order.", "The formation energy is relative to hcp Tl and trigonal Te."], "values": {"formation_energy_eV_per_atom": -0.338, "energy_above_hull_meV_per_atom": 0, "cohesive_energy_eV_per_atom": 2.75, "band_gap_eV": 0.0, "states_at_fermi_level_per_eV_per_atom": 0.31, "unenhanced_sommerfeld_coefficient_mJ_per_K2_per_mol_of_atoms": 0.72, "density_g_per_cm3": 9.2, "volume_Å3_per_atom": 31.71, "magnetic_order": "none", "formation_energy_with_spin_orbit_eV_per_atom": -0.282, "band_gap_with_spin_orbit_eV": 0.0, "states_at_fermi_level_with_spin_orbit_per_eV_per_atom": 0.34, "dimensions_of_bonding": 3, "is_polar": false, "nearest_neighbours_Å": {"Tl–Te": 3.16}, "neighbours": {"Tl1": "6 Te (2 at 3.16 and 4 at 3.37 Å) [TlTe₆ octahedron]", "Tl2": "5 Te (1 at 3.17, 2 at 3.40 and 2 at 3.61 Å) and 4 Tl (1 at 3.47, 2 at 3.51 and 1 at 3.74 Å) [1 more Te at 4.31 Å]", "Te1": "10 Tl (2 at 3.16 and 8 at 3.61 Å, the nearest two 180° apart)", "Te2": "8 Tl (2 at 3.17, 2 at 3.37 and 4 at 3.40 Å)"}, "lowest_mixture_of_other_formulas": [{"formula": "Tl2Te", "space_group": "C2/c", "share_of_atoms": 0.75, "formation_energy_eV_per_atom": -0.342, "structure_is_from": "the Materials Project"}, {"formula": "TlTe", "space_group": "I4/mcm", "share_of_atoms": 0.25, "formation_energy_eV_per_atom": -0.276, "structure_is_from": "the Materials Project"}], "energy_above_that_mixture_meV_per_atom": -12}, "measured": ["Measured at an unlisted temperature: a = 8.930 Å and c = 12.589 Å (Schewe et al., Zeitschrift für Kristallographie 188, 287, 1989; COD 8103846). The relaxed volume is 1.1% larger. In the measured cell, the relaxed fractional coordinates put every atom within 0.01 Å of its measured place.", "The measured enthalpy of formation is −0.278 eV per atom, taken here to be of the form with space group I4/mcm (quoted by Tao et al., arXiv:1111.0793, 2011).", "The measured hardness is 1.13 GPa, a microhardness, under a load of 20 g, by indentation, on a sample cooled from the melt (Imamaliyeva et al., Chemistry & Chemical Technology, 2017).", "The measured Debye temperature is 96 K, from the low-temperature heat capacity (Haemmerle et al., Journal of Applied Physics, 1973).", "The measured melting point is 723 K, by differential thermal analysis (Imamaliyeva et al., Chemistry & Chemical Technology, 2017).", "A measured enthalpy of formation is usually for about 298 K, and from the elements in their standard states. It includes zero-point motion and the heat that the compound and its elements take up from 0 K, which a calculated formation energy leaves out.", "Measured: band gap 0 eV (body-centered tetragonal, a metal, no gap).", "Measured: density 9.29 g/cm³ (Cr5B3 type, X-ray density, X-ray diffraction).", "Measured: formation enthalpy -215 kJ/mol (experimental value quoted from earlier work).", "Measured: formation enthalpy -220 kJ/mol (experimental value quoted from earlier work).", "Measured: volume 31.37 Å³/atom (diffraction).", "Measured: volume 31.44 Å³/atom (diffraction)."], "structure": {"cell": {"a": 8.961, "c": 12.635}, "sites": [["Tl", "4c", 0, 0, 0], ["Tl", "16l", 0.1477, 0.6477, 0.159], ["Te", "4a", 0, 0, 0.25], ["Te", "8h", 0.3414, 0.8414, 0]], "relaxed_in": "r²SCAN+rVV10", "before_relaxation": {"source": "a measured one from the Crystallography Open Database", "space_group": "I4/mcm", "cell": {"a": 8.93, "c": 12.589}, "sites": [["Tl", "4c", 0, 0, 0], ["Tl", "16l", 0.1476, 0.6476, 0.1588], ["Te", "4a", 0, 0, 0.25], ["Te", "8h", 0.3413, 0.8413, 0]]}}, "notes_on_the_results": {"notes": ["Through its 6 Te, Tl1 shares faces with 8 Tl, and corners with 22 Tl (Tl–Te–Tl 109 to 180°). Through its 5 Te, Tl2 shares faces with 3 Tl, edges with 7 Tl, and corners with 16 Tl (Tl–Te–Tl 58 to 146°).", "Learned potentials relaxed some other structures of this formula and put them higher, and DFT didn't calculate them. The nearest is in space group I4/m, and is estimated to lie about 190 meV per atom higher.", "The relaxed crystal is itself among the listed phases, one from the Materials Project, and the Materials Project or the COD lists a sample in its space group.", "No moments survive from a start with parallel spins."]}, "run_times": {"relaxation_and_ground_state": ["Our DFT code, r²SCAN+rVV10 single point (16 atoms, 16 k-points, spin-polarised): 8 s on 16 vCPUs (Intel Xeon).", "Our DFT code, r²SCAN+rVV10 single point, 2 runs (16 atoms, 75 k-points, light settings): 13 s (spin-polarised) and 13 s on 4 vCPUs.", "Our DFT code, r²SCAN+rVV10 relaxation (16 atoms, 75 k-points, 5 steps): 30 s on 4 vCPUs (Intel Xeon 6975P-C).", "Our DFT code, r²SCAN+rVV10 relaxation (16 atoms, 200 k-points, 5 steps): 26 s on 16 vCPUs (Intel Xeon).", "Our DFT code, r²SCAN+rVV10 single point with band energies (16 atoms, 5×5×5 k-mesh, bands at 61 k-points): 48 s on 4 vCPUs (Intel Xeon 6975P-C).", "Our DFT code, r²SCAN+rVV10 single point with density of states (16 atoms, 75 k-points, 600-point k-mesh for the density of states): 35 s on 4 vCPUs (Intel Xeon 6975P-C).", "Our DFT code, r²SCAN+rVV10+SOC single point with density of states (16 atoms, 75 k-points, 600-point k-mesh for the density of states): 33 s on 16 vCPUs (AMD EPYC).", "Together these used 27 vCPU-minutes."]}}